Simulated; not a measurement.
{"formula": "Sr4FeSnO8", "space_group": "P4/mmm", "property": "magnetic ground state among collinear orders", "method": {"name": "r²SCAN+U (U = 2.5 eV on Fe)", "program": "dft", "known_error": "On oxides and halides with a U in our tests, it told rightly whether a magnet has a net moment or is an antiferromagnet in 158 of 184, missed measured ordered moments by 0.3 μB on average, and gave an order to 10 of 11 that really have none. Its competing phases and elements may have used any of our builds. Put on one zero, their energies agreed within 0.13 meV per atom in nine of ten, but about one magnetic run in fifty ended in another state."}, "notes": ["The moments are spins alone, and a site's is that within a sphere whose radius is about 0.4 of its atom's shortest bond.", "A label such as O2 counts that element's sites, in the structure's order.", "The values with spin–orbit coupling rest on a further run, with no atom moved and the spins started along c. All the others leave it out.", "The polarisation is averaged over about 0.1 eV."], "caution": "Some of these results are doubtful; see the notes after them.", "structure": {"cell": {"a": 3.973, "c": 12.486}, "sites": [["Sr", "2g", 0, 0, 0.3483], ["Sr", "2h", 0.5, 0.5, 0.1374], ["Fe", "1a", 0, 0, 0], ["Sn", "1d", 0.5, 0.5, 0.5], ["O", "2e", 0, 0.5, 0.5], ["O", "2f", 0, 0.5, 0], ["O", "2g", 0, 0, 0.153], ["O", "2h", 0.5, 0.5, 0.3332]], "relaxed_in": "r²SCAN+U (U = 2.5 eV on Fe)", "starting_structure": "a calculated one, made by putting other elements into a structure from the Materials Project or the Crystallography Open Database and relaxing it with the learned potential PET-OMat"}, "values": {"magnetic_order": "ferromagnetic", "kind_of_order_is_decided_in_this_method": false, "net_moment_μB_per_formula_unit": 4.0, "magnetisation_T": 0.24, "site_moments_μB": {"Fe": 3.49, "O2": 0.06}, "spin_polarisation_at_fermi_level_percent": 100, "whole_band_gap_of_the_insulating_spin_eV": 1.62, "with_spin_orbit": {"sizes_of_spin_moments_μB": {"Fe": 3.49}, "net_spin_moment_μB_per_formula_unit": 4.0}, "without_it_on_the_same_k_points": {"sizes_of_spin_moments_μB": {"Fe": 3.49}, "net_spin_moment_μB_per_formula_unit": 4.0}, "list_of_orders": [{"order": "spins opposed in none of the Fe–Fe pairs at 3.97 Å and all at 12.49 Å", "energy_meV_per_magnetic_atom": 0.0}, {"order": "parallel spins", "energy_meV_per_magnetic_atom": 0}, {"order": "spins opposed in 1/4 of the Fe–Fe pairs at 3.97 Å and none at 12.49 Å", "energy_meV_per_magnetic_atom": 18.5}, {"order": "spins opposed in half of the Fe–Fe pairs at 3.97 Å and all at 12.49 Å", "energy_meV_per_magnetic_atom": 112}, {"order": "spins opposed in all of the Fe–Fe pairs at 3.97 Å and all at 12.49 Å", "energy_meV_per_magnetic_atom": 167}]}, "ground_state": {"method": "r²SCAN+U", "program": "dft", "energy_above_hull_meV_per_atom": 17}, "notes_on_the_results": {"notes": ["By their coarse meshes of k-points, the list's energies can be several meV off.", "The magnetic order is undecided, since the lowest states are too close to rank with confidence. One of them has opposed spins and no net moment, and the values are for another. The pairs that O bridges at over 140° are Fe–O–Fe at 3.97 Å (180°).", "This is the lowest state found from eight collinear starts. The list's distances and energies, per Fe, are from rougher runs with fewer k-points, on the structure relaxed from parallel spins. With the full k-points, and relaxed only where that promised a gain, the best other state lies within 0.1 meV per Fe of it. The list leaves out further states, from +112 up.", "The Fe ions lie on a symmetry axis and, by a rough count from the net moment, may have their d level partly filled, and no run started from a Jahn–Teller distortion that alternates from ion to ion. So r²SCAN+U could have missed a gap that needs such a distortion, or an order of the orbitals or charges.", "The electrons with a U may settle in several states, and this is the lowest that a search found in this cell.", "It is a half-metal, with its gap in the minority spin.", "The crystal comes out as a metal with its U, which suits insulators: a U favours moments, and an order of charges or orbitals that would open a gap can be missed."]}}